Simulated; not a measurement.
{"formula": "BaAgSn", "space_group": "P6_3/mmc", "property": "a calculation that gave no result", "of": {"calculation": "magnetocrystalline anisotropy", "settings": {"functional": "r2SCAN", "self-consistent": false}}, "method": {"name": "magnetocrystalline anisotropy, for the crystal as relaxed in r²SCAN", "program": "dft"}, "caution": "The crystal's structure or ground state is in some doubt; see the notes after the results.", "structure": {"cell": {"a": 4.784, "c": 9.961}, "sites": [["Ba", "2a", 0, 0, 0], ["Ag", "2c", "1/3", "2/3", 0.25], ["Sn", "2d", "1/3", "2/3", 0.75]], "relaxed_in": "r²SCAN", "starting_structure": "a calculated one, made by putting other elements into a structure from the Materials Project or the Crystallography Open Database and relaxing it with the learned potential PET-OMat"}, "ground_state": {"method": "r²SCAN", "program": "dft", "energy_above_hull_meV_per_atom": 56, "magnetic_order": "ferromagnetic", "kind_of_order_is_decided_in_this_method": false}, "notes_on_the_results": {"notes": ["The anisotropy is not settled, since the spins' response to spin–orbit coupling could not be solved.", "The remaining notes are on the crystal's structure and ground state.", "The crystal lies 56 meV per atom above another structure of this formula, one from OQMD in space group Imm2.", "DFT often gives a metal weak moments that the real one lacks, so this one's may not be real."]}, "run_times": {"this_calculation": ["r²SCAN single point with force-theorem magnetic anisotropy, stopped by an error (6 atoms, 256 k-points, spin-polarised): 32 s on 16 vCPUs (Intel Xeon)."]}}